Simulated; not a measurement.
{"formula": "Sr3B6O11F2", "space_group": "P2_1", "property": "point defect", "of": {"defect": "S on F's site", "site": ["F", "2a", 0.3722, 0.9209, 0.3884]}, "method": {"name": "HSE06 supercell at one k-point, with the atoms held where r²SCAN left them after a search in PBEsol, and corrected for its size", "program": "VASP 6.6.1, with our DFT code for the band gap and the permittivities, and pydefect 0.10.1 for the correction"}, "notes": ["Only the nearest neighbours are listed, so longer bonds may be left out.", "The remaining notes are on the crystal's structure and ground state.", "The gap in r²SCAN is typically 20 to 30% too narrow, by our tests."], "caution": "Some of these results are doubtful; see the notes after them.", "structure": {"cell": {"a": 6.386, "b": 8.251, "c": 9.391, "beta": 101.55}, "sites": [["Sr", "2a", 0.0192, 0, 0.2369], ["Sr", "2a", 0.4354, 0.6391, 0.4683], ["Sr", "2a", 0.4536, 0.1555, 0.9474], ["B", "2a", 0.0094, 0.3154, 0.4439], ["B", "2a", 0.0698, 0.6382, 0.1436], ["B", "2a", 0.1044, 0.8607, 0.9369], ["B", "2a", 0.1078, 0.0988, 0.6272], ["B", "2a", 0.27, 0.3782, 0.2101], ["B", "2a", 0.3289, 0.8543, 0.7334], ["O", "2a", 0.0135, 0.1935, 0.7277], ["O", "2a", 0.0518, 0.4772, 0.4487], ["O", "2a", 0.0779, 0.0367, 0.9571], ["O", "2a", 0.0881, 0.292, 0.1628], ["O", "2a", 0.136, 0.7843, 0.079], ["O", "2a", 0.1622, 0.2111, 0.5148], ["O", "2a", 0.1809, 0.7518, 0.6281], ["O", "2a", 0.2726, 0.5435, 0.2003], ["O", "2a", 0.2959, 0.8265, 0.8785], ["O", "2a", 0.3075, 0.0237, 0.692], ["O", "2a", 0.4518, 0.295, 0.2727], ["F", "2a", 0.3357, 0.4404, 0.9021], ["F", "2a", 0.3722, 0.9209, 0.3884]], "relaxed_in": "r²SCAN", "starting_structure": "a measured one from the Crystallography Open Database"}, "values": {"host_band_gap_eV": 7.24, "stable_charges": [3, 2, 1, 0, -1], "transition_levels": [{"charges": "+3/+2", "above_valence_band_eV": 0.77, "below_conduction_band_eV": 6.47}, {"charges": "+2/+1", "above_valence_band_eV": 0.84, "below_conduction_band_eV": 6.4}, {"charges": "+1/0", "above_valence_band_eV": 2.52, "below_conduction_band_eV": 4.72}, {"charges": "0/-1", "above_valence_band_eV": 2.85, "below_conduction_band_eV": 4.39}]}, "ground_state": {"method": "r²SCAN", "program": "our DFT code", "energy_above_hull_meV_per_atom": 0, "magnetic_order": "none"}, "notes_on_the_results": {"notes": ["Charges from +3 to −1 were calculated, in a supercell of 88 atoms whose images lie 10.2 Å apart. There, at one mean-value k-point, away from Γ, VASP relaxed 17 defect structures with PBEsol, and then, with r²SCAN, the best at each charge that the defect held. A relaxation stops, often at its first step in the second functional, once it is predicted to gain under 4 meV more in the first or 8 meV in the second, and that gain is counted. One that runs out of steps may have up to 50 meV left. The size correction (after Kumagai and Oba) uses a static permittivity of 7.3 to 8.6 by axis. Of two sites it is on the one that is lowest at a charge of −1, by 0.25 eV in PBEsol. Its other charges were started only there, and on another site its levels may differ.", "VASP then ran HSE06 on five of the defect's structures and on the perfect cell, with the atoms held. Those are the states that were stable in r²SCAN or might become so, and the hybrid hasn't tested any other charge. The valence-band top is the perfect cell's highest level, moved by r²SCAN's step from its k-point to the true top, and the gap of 7.2 eV is HSE06's by our DFT code.", "As the Fermi level rises through the gap, the defect's charge goes from +3 to +2, then +1, then 0, then −1. (+3/+2) lies 0.77 eV above the valence-band top and 6.47 eV below the conduction-band bottom. (+2/+1) lies 0.84 eV above the valence-band top and 6.40 eV below the conduction-band bottom. (+1/0) lies 2.52 eV above the valence-band top and 4.72 eV below the conduction-band bottom. (0/−1) lies 2.85 eV above the valence-band top and 4.39 eV below the conduction-band bottom.", "Counting from the valence-band top, the study from r²SCAN's energies, in the same gap, has (+3/+2) at 0.56 eV; (+2/+1) at 0.91 eV; (+1/0) at 2.33 eV; (0/−1) at 2.90 eV.", "At a charge of −1, it has 5 Sr at 2.85 to 3.43 Å, 4 O at 3.09 to 3.47 Å and 1 F at 3.10 Å, where F had 3 Sr at 2.43 to 2.50 Å and 3 O at 3.20 to 3.40 Å, and lies 1.1 Å off the site. At a charge of 0, with one unpaired electron and 80% of the atoms' spin on one S, it has 4 O at 2.73 to 3.32 Å, 4 Sr at 2.93 to 3.15 Å and 1 F at 3.05 Å, where F had 3 Sr at 2.43 to 2.50 Å and 2 O at 3.34 to 3.40 Å, and lies 1.1 Å off the site. At a charge of +1, it has 1 O at 1.78 Å, where F had 3 Sr at 2.43 to 2.50 Å (of which 3 Sr are now 2.88 to 3.80 Å away), and lies 1.6 Å off the site. At a charge of +2, with one unpaired electron and 62% of the atoms' spin on one S, it has 1 O at 1.65 Å, where F had 3 Sr at 2.43 to 2.50 Å (of which 3 Sr are now 2.97 to 3.93 Å away), and lies 1.7 Å off the site. At a charge of +3, it has 1 O at 1.60 Å and 1 F at 1.67 Å, where F had 3 Sr at 2.43 to 2.50 Å (of which 3 Sr are now 2.93 to 3.85 Å away), and lies 1.5 Å off the site, and one F atom has moved 1.0 Å towards the defect's site.", "The charge +2 is stable by only 0.03 eV, which is within this method's error, so it may not be stable at all. In the study in r²SCAN, the last hole at a charge of +3 and +2 is bound hardly more deeply, if at all, than one that traps itself in the perfect crystal, which gains 1.10 eV with its self-interaction avoided. So it may belong or pass to the host, and those charges may not be stable. HSE06 often makes so wide a gap too narrow, by a few tenths of an eV or, in the widest, by over 2 eV, so levels may lie further from one edge or both than is given, and one just inside the true gap may be missed."], "on_the_method": {"known_error": "Only two deep acceptors' levels were checked, which were 0.06 and 0.13 eV deeper than measured."}}, "run_times": {"this_property": ["Our DFT code, r²SCAN single point (44 atoms, 24 k-points): 37 s on 4 vCPUs (Intel Xeon 6975P-C).", "Our DFT code, HSE06 single point (44 atoms, 12 k-points): 64 s on 16 vCPUs (AMD EPYC).", "Our DFT code, r²SCAN single point with band energies (44 atoms, 36 k-points, bands at 4 k-points): 10 s on 16 vCPUs (AMD EPYC).", "Our DFT code, r²SCAN DFPT Γ-point phonons, permittivity and Born charges with their ground state (44 atoms, 24 k-points, further k-points of its own for the field's response): 3.6 min on 16 vCPUs (AMD EPYC).", "pydefect, finite-size charge corrections, 22 runs: 2 to 3 s each on 4 vCPUs, summing to 49 s.", "Its runs, timed or not, include those on the perfect crystal, and the semilocal search for the defect's structures."]}}